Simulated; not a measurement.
{"property": "binding of a point defect to a dislocation", "host": "InP", "host_structure": "zinc-blende", "dislocation": "Lomer edge dislocation", "burgers_vector": "1/2⟨110⟩, 4.18 Å long", "line": "⟨110⟩", "glide_plane": "{001}", "core": "In core", "form": "5/7 ring (rings as seen along the line)", "defect": "Si in place of In", "series": ["Substitutes for In, and its vacancy, at the Lomer edge dislocation (In core) in InP, by defect", "Si in place of In at the dislocations of InP, by dislocation"], "definition": "The defect's energy in the perfect crystal less that at its best place found at the core, each over the same cell without it, so that a positive value means attraction. The defect is defined by the atoms added and removed, and may take any shape. The main value has the Fermi level at the middle of each method's own gap, and on each side the charge that HSE06 makes stable there, among those found. The cores' own bands keep their filling.", "cell": "A periodic cell of 560 atoms, 16.7 Å long along the line, has two straight dislocations of opposite sign. Each lies 21 Å from the nearest other, and the cell was strained to cancel its mean stress, except along the line. The two cores are chemically unlike, and can carry opposite charges, which shifts each one's electrostatic potential. One dislocation takes the defect.", "method": "Plane-wave PAW DFT in our DFT code, at 0 K, with no vibrations or spin–orbit coupling. Every run has a cutoff of 330 eV (the middle of its fade, and below the program's default for many elements) and Gaussian smearing of 0.01 eV. r²SCAN relaxed the structures, at its own lattice. The values in HSE06 and a dielectric-dependent r²SCAN hybrid (10.3% exact exchange, which is 1/ε∞ in r²SCAN) are single points on those. Each supercell's energy follows our DFT code's search for lower electronic states, magnetic ones included. The reference is a perfect supercell of 576 atoms with the same length along the line. Forces are under 0.02 eV/Å, at the k-point (¼, ¼, ¼). Charged cells have Kumagai and Oba's correction, with r²SCAN's static permittivity (a mean of 12.7), and the two cells are aligned by the potential at the atoms farthest from the cores. A charge counts only where our own test finds its carriers bound to the defect, and not spread through the cell or along a core. A carrier that only a hybrid's own relaxation would trap is missed.", "search": "At the core the learned potential PET-MAD made 54 relaxations, from unlike sites and from random leaps. At each charge of the main search another learned potential relaxed 33 starts. DFT relaxed 16 structures: the lowest of those and some sites picked for their strain or bonding, and at other charges its own lowest and some with a bond opened. The perfect crystal was searched likewise, with 5 in DFT.", "known_errors": "This kind of calculation missed its small check against measurements. In Si, r²SCAN binds neutral O 44% and neutral B 90% more strongly than measured, and neutral Au 53% more weakly, though measurements average over sites. A weaker check of sites, mostly against images of nitride alloys, passed with 9 of 10: in eight cases in GaN, AlN and diamond (four from one experiment) r²SCAN puts the solute on the observed side of the core, as its size alone would, and in GaN it picks the dislocation that gathers more Al, but not the one that gathers more Mg. Binding energies in other hosts, and the charge levels, are unchecked. In 15 repeats, a cell with 1.8 times the atoms changed r²SCAN's binding by 0.025 eV (3%) on average, and by up to 0.08 eV (20%) for a charged dopant in GaAs. In 5, a longer line changed it by 0.016 eV (1%) on average. In 29 random cases, two searches from different seeds, one twice as wide and neither with exchanges of atoms, gave main values within 0.05 eV in 25. For a vacancy and an interstitial in SiC they differed by 0.6 and 0.7 eV (19 and 66%). In 6 cases the energy at some charge differed by over 0.1 eV, so the other charges and the levels are less sure. On 67 bindings in 14 semiconductors, r²SCAN in VASP differed by 0.024 eV (2%) on average, and at most by 0.18 eV (43%), for Cu in InP. That leaves out five in which VASP ended in another spin state, and those in which it gave no value. In 58 tests of r²SCAN, PBEsol and RPBE on small cells, these settings gave forces within 0.5% of those at 600 eV with the default cores.", "doubts": ["A charged defect's binding here includes the electrostatic potential of a charged line, which depends on the distance to the other core, and in a real crystal on its screening.", "Some of these results are doubtful; see the notes after them."], "charge": {"at_the_core": 1, "in_the_perfect_crystal": 1}, "binding_energy_eV": {"r²SCAN": 1.44, "HSE06": 1.5, "dielectric-dependent r²SCAN hybrid": 1.49}, "agreement": "All find attraction. They span 0.06 eV, or 4% of their mean size.", "by_charge": {"+3": {"r²SCAN at the core": "4 P at 2.23–2.28 Å, 0.0 μB, but not stable while the clean core is neutral, so the core itself may hold these carriers", "r²SCAN in the perfect crystal": "not calculated"}, "+2": {"r²SCAN at the core": "4 P at 2.23–2.28 Å, 1.0 μB, but not stable while the clean core is neutral, so the core itself may hold these carriers", "r²SCAN in the perfect crystal": "not calculated"}, "+1": {"r²SCAN at the core": "4 P at 2.23–2.28 Å, 0.0 μB", "r²SCAN in the perfect crystal": "4 P at 2.31 Å, 0.0 μB", "binding_eV": {"r²SCAN": 1.44, "HSE06": 1.5}}, "0": {"r²SCAN at the core": "leaves electrons in a band", "r²SCAN in the perfect crystal": "leaves electrons in a band"}, "−1": {"r²SCAN at the core": "leaves electrons in a band", "r²SCAN in the perfect crystal": "3 P at 2.33 Å, 0.0 μB, and metastable, as freeing carriers to a band gains 1.62 eV"}}, "charge_levels": {"about": "Transitions between the charges that count, in eV above the perfect crystal's valence edge, so with no shallow, hydrogen-like ones. HSE06 has only the charges that r²SCAN makes stable in or near its gap, at the core or in the crystal. The core's are given only within the window in which the clean core stays neutral, as judged by the clean array's bands and by opening a bond to trap two carriers.", "r²SCAN": {"crystal's_gap": 1.03, "in_the_perfect_crystal": "none found", "window": [0.37, 0.61], "at_the_core": "none found", "binding_eV_with_the_Fermi_level_at_the_window's_ends": [1.44, 1.44]}, "HSE06": {"crystal's_gap": 1.36, "in_the_perfect_crystal": "none found", "window": [0.59, 0.91], "at_the_core": "none found", "binding_eV_with_the_Fermi_level_at_the_window's_ends": [1.5, 1.5]}}, "by_place": {"about": "r²SCAN's binding at each unlike place that it relaxed, with the charge +1 there and in the perfect crystal. ", "columns": ["x from the core's middle (Å)", "y", "the clean site's volume (% over the crystal's)", "nearest atoms", "binding (eV)"], "rows": [[0.0, -4.9, -9.2, "4 P at 2.23–2.28 Å", 1.44], [-1.5, -2.2, 5.7, "3 P + 1 In at 2.27–2.67 Å", 1.11], [10.5, 7.4, -0.2, "4 P at 2.27–2.33 Å", 0.02, "between the dislocations"], [-9.5, -1.6, 0.7, "4 P at 2.26–2.40 Å", -0.12], [0.0, 4.1, 9.9, "4 P at 2.36–2.40 Å", -0.67]]}, "structures_in_r²SCAN": {"about": "Of the main states. Atoms are given in Å from the guest, with z along the line, and at the core y normal to {001}. The crystal's nearest neighbours are 2.56 Å apart. A Löwdin charge depends on its basis, and suits only a comparison of the two places.", "clean_core": {"period_ang": 4.18, "in_8.35_ang_of_line": {"rings_of_3_4_5_or_7_atoms": {"5": 4, "7": 4}, "atoms_without_their_four_usual_neighbours": {"In bonded to 1 In and 3 P": 4}}, "shortest_and_longest_bonds_ang": {"In–P": [2.47, 2.79], "In–In": [2.74, 2.74]}, "least_and_greatest_bond_angle_deg": [99, 133]}, "at_the_core": {"ang_from_the_core's_middle": 4.9, "side": "the extra half-plane's (compressed)", "clean_site's_Voronoi_volume_percent_over_the_crystal's": -9.2, "clean_site's_neighbours": {"P": 4}, "electron's_potential_energy_at_the_clean_site_over_the_far_atoms'_eV": 0.72, "nearest_atoms": "4 P at 2.23–2.28 Å", "ang_off_its_site": 0.01, "host_atoms_that_moved_over_0.3_bonds": 0, "Lowdin_charge_e": 0.49, "moment_added_to_the_cell_muB": 0.0, "charge_correction_eV": 0.06, "atoms": ["Si 0.00 0.00 0.00", "P 1.78 1.35 0.00", "P -1.78 1.35 0.00", "P 0.00 -1.28 -1.88", "P 0.00 -1.28 1.88", "In 1.36 2.86 2.09", "In 1.36 2.86 -2.09", "In -1.36 2.86 -2.09", "In -1.36 2.86 2.09", "In -3.92 0.06 0.00", "In 3.92 0.06 0.00", "In -2.06 -2.75 -2.04", "In 2.06 -2.75 2.04", "In 2.06 -2.75 -2.04", "In -2.06 -2.75 2.04", "In 0.00 0.01 4.13", "In 0.00 0.01 -4.13"]}, "in_the_perfect_crystal": {"nearest_atoms": "4 P at 2.31 Å", "ang_off_its_site": 0.0, "host_atoms_that_moved_over_0.3_bonds": 0, "Lowdin_charge_e": 0.48, "moment_added_to_the_cell_muB": 0.0, "charge_correction_eV": 0.06, "atoms": ["Si 0.00 0.00 0.00", "P -2.17 -0.77 0.00", "P 0.00 2.31 0.00", "P 1.09 -0.77 1.89", "P 1.09 -0.77 -1.89", "In -1.20 3.35 2.09", "In -3.56 0.02 2.09", "In 1.18 -3.39 2.04", "In 3.58 0.02 2.04", "In -3.56 0.02 -2.09", "In 1.18 -3.39 -2.04", "In -1.20 3.35 -2.09", "In 2.41 3.35 0.00", "In 3.58 0.02 -2.04", "In -2.35 -3.39 0.00", "In -0.03 0.02 4.14", "In -0.03 0.02 -4.14"]}}, "notes_on_the_results": {"doubts": ["So whatever happens over about 5 Å from a core may owe more to the cell than to a lone dislocation."]}, "run_times": ["r²SCAN relaxation of the host alone in the dipole's cell, with a search for lower electronic states, in our DFT code (560 atoms): 52 s on one H200.", "a search of a defect's sites and shapes, with the learned potential PET-MAD, 2 runs (560 to 576 atoms): 154 to 186 s each on 16 vCPUs (AMD EPYC, Intel Xeon).", "r²SCAN relaxation of the defect in the dipole's cell, with a search for lower electronic states, in our DFT code, 16 runs (560 atoms): 48 to 132 s each on one H100.", "relaxations with a learned potential, and not DFT, 8 runs (560 to 576 atoms): 3 to 7 s each on one shared H100.", "r²SCAN relaxation of the host after the guest has left, in the dipole's cell, with a search for lower electronic states, in our DFT code (560 atoms): 72 s on one H100.", "HSE06 single point of the defect in the dipole's cell, with a search for lower electronic states, in our DFT code, 3 runs (560 atoms): 116 to 120 s each on one H100.", "HSE06 single point of the host alone in the dipole's cell, with a search for lower electronic states, in our DFT code (560 atoms): 99 s on one H200.", "r²SCAN relaxation of carriers that the clean core traps, in the dipole's cell, with a search for lower electronic states, in our DFT code (560 atoms): 52 s on one H200.", "HSE06 single point of carriers that the clean core traps, in the dipole's cell, with a search for lower electronic states, in our DFT code (560 atoms): 107 s on one H100.", "r²SCAN relaxation of carriers that the clean core traps, in the dipole's cell, with a search for lower electronic states, in our DFT code (560 atoms): 63 s on one H100.", "dielectric-dependent r²SCAN hybrid single point of the defect in the dipole's cell, with a search for lower electronic states, in our DFT code (560 atoms): 151 s on one H100.", "dielectric-dependent r²SCAN hybrid single point of the host alone in the dipole's cell, with a search for lower electronic states, in our DFT code (560 atoms): 132 s on one H200.", "r²SCAN relaxation of the host alone in the perfect supercell, with a search for lower electronic states, in our DFT code (576 atoms): 46 s on one H100.", "r²SCAN relaxation of the defect in the perfect supercell, with a search for lower electronic states, in our DFT code, 5 runs (576 atoms): 50 to 101 s each on one H100.", "HSE06 single point of the defect in the perfect supercell, with a search for lower electronic states, in our DFT code (576 atoms): 124 s on one H100.", "HSE06 single point of the host alone in the perfect supercell, with a search for lower electronic states, in our DFT code (576 atoms): 111 s on one H200.", "dielectric-dependent r²SCAN hybrid single point of the defect in the perfect supercell, with a search for lower electronic states, in our DFT code (576 atoms): 166 s on one H100.", "dielectric-dependent r²SCAN hybrid single point of the host alone in the perfect supercell, with a search for lower electronic states, in our DFT code (576 atoms): 148 s on one H200."]}